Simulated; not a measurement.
{"material": "Hf₅Si₃ on Ga₂AsP(001)", "family": "metallic compounds on III–V and II–VI semiconductors", "design": {"semiconductor": "Ga2AsP", "face": "(001)", "contact": "Hf5Si3"}, "name": "Hf₅Si₃ on Ga₂AsP(001)", "semiconductor": "Ga2AsP", "semiconductor_face": "(001)", "contact": "Hf5Si3", "contact_structure": "Mn₅Si₃ type", "contact_space_group": "P6_3/mcm", "spin": "none, so any magnetic order is left out", "terminating_element": null, "segregated_element": null, "method": "Periodic cells of alternating semiconductor and contact, each with two interfaces and its own orientation of the contact, which takes the strain. The learned potential PET-MAD chose each cell's endings and arrangement. Our DFT code then relaxed all but the semiconductor's middle in r²SCAN (PAW, 480 eV). A barrier joins r²SCAN's Fermi level to the bulk's HSE06 band edges through the electrostatic potential in that middle, with spin–orbit coupling in the valence edge. It and the interface energy are means of the cell's two interfaces. The interface energy is against the bulk semiconductor and the strained contact, whose strain energy is the learned potential's, at the chemical potentials given, which are in the middle of any range that is left free, and against the pure element for any added atoms. That with no reservoir has each cell at the potentials that favour it least, of those that the two crystals allow with the difference between the two mixed elements held as given. A relaxation has settled once its forces are under 0.12 eV/Å and the next step promises under 0.03 eV, or once they are under 0.35 eV/Å and two steps have gained under 0.03 eV.", "check_against_measurements": {"summary": "This method failed its comparison with measurements on such contacts. Against 47 published barriers of cleanly laid contacts on III–V crystals, nearly all pure metals and two on an antimony-covered face, it was 0.30 eV off (root mean square), and 0.19 eV too low on average. The difference between two contacts on one crystal was 0.22 eV off, which is worse than the 0.17 eV of predicting none, though the difference between two semiconductors under one metal did beat that. These compounds, the ordered alloys and interface energies are unchecked. So these values are this method's, and aren't known to be a real contact's.", "properties": {}}, "notes": ["arsenic's chemical potential is against its layers as r²SCAN relaxed them, which lie much further apart than in grey arsenic", "every interface is clean and at 0 K; the search lets the outer 3 to 4 Å of each crystal mix, which for a reactive metal can take up most or all of the contact, as that may be only 11 Å thick", "the search is short and can miss the lowest arrangement, and the barriers have no image lowering or band bending", "the k-mesh is shifted to leave out the zone's centre, so states at a band's very edge aren't sampled; a negative barrier means that the Fermi level lies in the band, and its size is rough", "VASP supplied the band edges' small steps from the k-mesh to the true extrema, and the spin–orbit shift", "the two mixed elements' chemical potentials differ as the energies of formation of GaAs and GaP do, or as nearly as the contact allows", "Ga₂AsP is an ordered crystal, which stands for the alloy with equal parts"], "caution": "Some of these results are doubtful; see the notes after them.", "electron_barrier_eV": 1.08, "hole_barrier_eV": 0.72, "hse06_band_gap_eV": 1.81, "interface_energy_J_per_m2": 0.44, "interface_energy_with_no_reservoir_J_per_m2": 1.2, "values_are": "means over the cells", "cells_without_a_result": 0, "barrier_standard_error_eV": 0.14, "barrier_standard_error_is": "from the 0.14 eV by which such a contact's cells usually scatter", "chemical_potentials_against_the_elements_eV": {"Ga": -0.44, "As": -0.44, "P": -0.59, "Hf": -0.63, "Si": -1.05}, "cells": [{"contact_face": "(10-10)", "contact_strains_percent": [6.1, 1.4], "area_angstrom2": 92.7, "formula": "As30Ga54Hf53P30Si26", "electron_barrier_eV": 1.08, "hole_barrier_eV": 0.72, "interface_energy_J_per_m2": 0.44, "k_mesh": [6, 2, 1], "largest_force_eV_per_angstrom": 0.107, "relaxation_settled": true, "thickest_mixed_layer_angstrom": 2.0, "contact_atoms": 79, "contact_atoms_over_3.6_angstrom_from_the_semiconductors": 52, "structure_from_the_learned_potential": {"lattice_angstrom": [[3.93, 3.931, 0.0], [-11.791, 11.792, 0.0], [-3.837, 2.708, 42.607]], "species": ["Hf", "Hf", "Hf", "Hf", "Si", "Si", "Si", "Si", "Hf", "Hf", "Hf", "Hf", "Hf", "P", "Hf", "Hf", "Hf", "P", "P", "P", "P", "P", "Ga", "Hf", "Ga", "Ga", "Ga", "Ga", "Ga", "As", "As", "As", "As", "As", "As", "Ga", "Ga", "Ga", "Ga", "Ga", "Ga", "P", "P", "P", "P", "P", "P", "Ga", "Ga", "Ga", "Ga", "Ga", "Ga", "As", "As", "As", "As", "As", "As", "Ga", "Ga", "Ga", "Ga", "Ga", "Ga", "P", "P", "P", "P", "P", "P", "Ga", "Ga", "Ga", "Ga", "Ga", "Ga", "As", "As", "As", "As", "As", "As", "Ga", "Ga", "Ga", "Ga", "Ga", "Ga", "P", "P", "P", "P", "P", "P", "Ga", "Ga", "Ga", "Ga", "Ga", "Ga", "As", "As", "As", "As", "As", "As", "Ga", "Ga", "Ga", "Ga", "Ga", "Ga", "P", "P", "P", "P", "P", "P", "Ga", "Ga", "Ga", "Ga", "Ga", "Ga", "As", "As", "As", "As", "As", "Hf", "Hf", "Hf", "Hf", "As", "Si", "Si", "Hf", "Hf", "Hf", "Hf", "Hf", "Hf", "Hf", "Hf", "Si", "Si", "Si", "Si", "Si", "Si", "Si", "Si", "Hf", "Hf", "Hf", "Hf", "Hf", "Hf", "Hf", "Hf", "Si", "Si", "Si", "Si", "Hf", "Hf", "Hf", "Hf", "Hf", "Hf", "Hf", "Hf", "Hf", "Hf", "Hf", "Hf", "Si", "Si", "Si", "Si", "Si", "Si", "Si", "Si", "Hf", "Hf", "Hf", "Hf", "Hf", "Hf", "Hf", "Hf"], "cartesian_positions_angstrom": [[-7.648, 11.042, -15.908], [-2.449, 9.867, -15.873], [3.439, 4.026, -15.888], [-1.642, 5.151, -15.83], [-6.366, 13.74, -15.88], [-9.633, 13.124, -15.856], [-3.704, 7.149, -15.809], [-0.372, 7.877, -15.784], [-4.834, 11.886, -14.5], [0.572, 2.965, -14.31], [-5.219, 8.551, -14.059], [1.028, 6.451, -13.988], [-2.047, 7.541, -13.605], [-7.367, 10.056, -13.616], [-7.986, 13.577, -13.607], [-9.847, 11.49, -13.525], [-4.016, 5.577, -13.478], [2.841, 4.609, -13.498], [-2.829, 10.252, -13.392], [-1.302, 4.776, -13.255], [-5.943, 12.818, -12.272], [1.667, 2.096, -12.21], [-5.685, 10.162, -11.655], [-7.595, 8.108, -11.636], [-0.006, 3.741, -11.328], [-3.56, 7.83, -11.283], [-0.595, 7.693, -11.266], [-11.578, 11.823, -11.273], [-8.188, 11.903, -11.159], [-3.967, 5.787, -9.9], [-0.003, 5.78, -9.881], [-3.791, 9.886, -9.813], [-0.185, 1.912, -9.713], [-7.886, 13.852, -9.678], [-7.749, 9.89, -9.677], [-2.0, 5.797, -8.416], [1.888, 2.003, -8.322], [-5.811, 5.882, -8.295], [-5.758, 9.856, -8.284], [-5.906, 13.785, -8.272], [1.847, 5.876, -8.258], [-5.863, 11.813, -6.946], [-9.829, 11.829, -6.959], [-1.962, 7.797, -7.014], [-5.868, 7.862, -6.963], [1.928, 3.926, -6.935], [-1.989, 3.918, -6.959], [-7.861, 7.862, -5.61], [-7.861, 11.792, -5.61], [-3.93, 3.931, -5.61], [-3.93, 7.862, -5.61], [0.0, 0.0, -5.61], [0.0, 3.931, -5.61], [-7.861, 9.827, -4.171], [-7.861, 13.758, -4.171], [-3.93, 5.896, -4.171], [-3.93, 9.827, -4.171], [0.0, 1.965, -4.171], [0.0, 5.896, -4.171], [-5.896, 13.758, -2.731], [-9.826, 13.758, -2.731], [-1.965, 9.827, -2.731], [-5.896, 9.827, -2.731], [1.965, 5.896, -2.731], [-1.965, 5.896, -2.731], [-5.896, 11.792, -1.39], [-9.826, 11.792, -1.39], [-1.965, 7.862, -1.39], [-5.896, 7.862, -1.39], [1.965, 3.931, -1.39], [-1.965, 3.931, -1.39], [-7.861, 7.862, -0.048], [-7.861, 11.792, -0.048], [-3.93, 3.931, -0.048], [-3.93, 7.862, -0.048], [0.0, 0.0, -0.048], [0.0, 3.931, -0.048], [-7.861, 9.827, 1.39], [-7.861, 13.758, 1.39], [-3.93, 5.896, 1.39], [-3.93, 9.827, 1.39], [0.0, 1.965, 1.39], [0.0, 5.896, 1.39], [-5.896, 13.758, 2.83], [-9.826, 13.758, 2.83], [-1.965, 9.827, 2.83], [-5.896, 9.827, 2.83], [1.965, 5.896, 2.83], [-1.965, 5.896, 2.83], [-5.896, 11.792, 4.172], [-9.826, 11.792, 4.172], [-1.965, 7.862, 4.172], [-5.896, 7.862, 4.172], [1.965, 3.931, 4.172], [-1.965, 3.931, 4.172], [-7.861, 7.862, 5.513], [-7.861, 11.792, 5.513], [-3.93, 3.931, 5.513], [-3.93, 7.862, 5.513], [0.0, 0.0, 5.513], [0.0, 3.931, 5.513], [-7.86, 9.82, 6.98], [-7.841, 13.759, 6.96], [-3.933, 5.904, 6.897], [-3.978, 9.838, 7.0], [0.014, 1.959, 6.98], [0.024, 5.885, 6.918], [-1.967, 5.879, 8.292], [-5.857, 5.934, 8.337], [-5.895, 13.74, 8.416], [2.013, 2.031, 8.408], [1.947, 5.872, 8.395], [-5.958, 9.806, 8.497], [-1.892, 7.86, 9.539], [-9.845, 11.806, 9.704], [-1.992, 3.951, 9.674], [1.879, 3.957, 9.842], [-5.936, 7.804, 9.866], [-5.881, 11.797, 9.903], [-3.806, 8.419, 10.745], [-0.028, 0.677, 10.946], [-0.01, 7.441, 10.96], [-7.946, 11.676, 11.112], [-3.937, 10.88, 11.102], [-0.194, 3.586, 11.188], [-4.926, 5.344, 12.879], [-2.958, 7.277, 12.907], [-8.92, 13.216, 12.947], [-10.882, 11.135, 12.978], [-7.546, 9.882, 13.315], [-6.269, 12.52, 13.427], [-5.568, 7.902, 13.422], [0.295, 1.985, 13.457], [-0.372, 6.657, 13.496], [1.596, 4.69, 13.521], [-1.611, 3.999, 13.538], [-4.24, 10.585, 13.528], [-3.204, 5.541, 15.087], [-2.71, 9.0, 15.098], [-9.108, 11.463, 15.112], [-8.638, 14.901, 15.158], [-5.918, 10.247, 15.655], [-7.889, 8.287, 15.7], [-1.985, 2.386, 15.754], [-0.016, 4.336, 15.765], [-6.693, 12.978, 16.051], [-5.137, 7.495, 16.049], [0.759, 1.588, 16.103], [-0.803, 7.088, 16.104], [2.125, 4.17, 17.537], [-3.785, 10.068, 17.493], [-8.035, 10.416, 17.498], [-2.168, 4.524, 17.52], [-10.819, 11.206, 17.863], [-4.942, 5.333, 17.856], [-8.854, 13.174, 17.865], [-2.978, 7.299, 17.857], [-5.648, 11.941, 18.458], [0.24, 6.048, 18.501], [-0.284, 2.638, 18.501], [-6.178, 8.536, 18.458], [-10.511, 12.868, 20.104], [-4.635, 6.994, 20.1], [-7.186, 13.48, 20.106], [-1.322, 7.614, 20.1], [-8.458, 10.82, 20.112], [-2.594, 4.95, 20.102], [2.552, 3.732, 20.107], [-3.372, 9.658, 20.108], [-0.283, 2.626, 21.736], [-6.168, 8.53, 21.772], [0.224, 6.059, 21.74], [-5.641, 11.935, 21.759], [-10.822, 11.209, 22.334], [-4.94, 5.336, 22.336], [-8.857, 13.177, 22.336], [-2.975, 7.297, 22.335], [2.107, 4.17, 22.683], [-3.764, 10.051, 22.736], [-2.169, 4.519, 22.69], [-8.047, 10.42, 22.739], [-0.837, 7.126, 24.131], [-6.711, 13.0, 24.141], [0.789, 1.561, 24.122], [-5.094, 7.467, 24.168], [-1.997, 2.376, 24.49], [-7.862, 8.261, 24.532], [-0.038, 4.345, 24.487], [-5.896, 10.228, 24.561], [-8.64, 14.909, 25.049], [-2.688, 8.995, 25.182], [-3.21, 5.573, 25.083], [-9.117, 11.478, 25.175]]}, "structure_relaxed_in_r2scan": {"lattice_angstrom": [[3.93, 3.931, 0.0], [-11.791, 11.792, 0.0], [-3.805, 2.728, 42.575]], "species": ["Hf", "Hf", "Hf", "Hf", "Si", "Si", "Si", "Si", "Hf", "Hf", "Hf", "Hf", "Hf", "P", "Hf", "Hf", "Hf", "P", "P", "P", "P", "P", "Ga", "Hf", "Ga", "Ga", "Ga", "Ga", "Ga", "As", "As", "As", "As", "As", "As", "Ga", "Ga", "Ga", "Ga", "Ga", "Ga", "P", "P", "P", "P", "P", "P", "Ga", "Ga", "Ga", "Ga", "Ga", "Ga", "As", "As", "As", "As", "As", "As", "Ga", "Ga", "Ga", "Ga", "Ga", "Ga", "P", "P", "P", "P", "P", "P", "Ga", "Ga", "Ga", "Ga", "Ga", "Ga", "As", "As", "As", "As", "As", "As", "Ga", "Ga", "Ga", "Ga", "Ga", "Ga", "P", "P", "P", "P", "P", "P", "Ga", "Ga", "Ga", "Ga", "Ga", "Ga", "As", "As", "As", "As", "As", "As", "Ga", "Ga", "Ga", "Ga", "Ga", "Ga", "P", "P", "P", "P", "P", "P", "Ga", "Ga", "Ga", "Ga", "Ga", "Ga", "As", "As", "As", "As", "As", "Hf", "Hf", "Hf", "Hf", "As", "Si", "Si", "Hf", "Hf", "Hf", "Hf", "Hf", "Hf", "Hf", "Hf", "Si", "Si", "Si", "Si", "Si", "Si", "Si", "Si", "Hf", "Hf", "Hf", "Hf", "Hf", "Hf", "Hf", "Hf", "Si", "Si", "Si", "Si", "Hf", "Hf", "Hf", "Hf", "Hf", "Hf", "Hf", "Hf", "Hf", "Hf", "Hf", "Hf", "Si", "Si", "Si", "Si", "Si", "Si", "Si", "Si", "Hf", "Hf", "Hf", "Hf", "Hf", "Hf", "Hf", "Hf"], "cartesian_positions_angstrom": [[-7.684, 11.035, -15.904], [-2.503, 9.835, -15.858], [3.403, 4.036, -15.866], [-1.696, 5.129, -15.81], [-6.42, 13.72, -15.871], [-9.67, 13.141, -15.847], [-3.733, 7.166, -15.804], [-0.426, 7.843, -15.771], [-4.906, 11.856, -14.442], [0.501, 2.998, -14.284], [-5.223, 8.548, -14.002], [1.014, 6.422, -13.976], [-2.06, 7.528, -13.576], [-7.382, 10.084, -13.603], [-8.007, 13.565, -13.574], [-9.902, 11.504, -13.489], [-4.024, 5.55, -13.503], [2.798, 4.597, -13.491], [-2.784, 10.25, -13.376], [-1.352, 4.775, -13.245], [-5.968, 12.837, -12.235], [1.643, 2.122, -12.209], [-5.643, 10.036, -11.723], [-7.658, 8.087, -11.621], [-0.042, 3.771, -11.314], [-3.571, 7.829, -11.275], [-0.616, 7.716, -11.25], [-11.554, 11.816, -11.209], [-8.245, 11.887, -11.134], [-3.967, 5.806, -9.874], [0.017, 5.803, -9.863], [-3.795, 9.893, -9.798], [-0.161, 1.927, -9.694], [-7.884, 13.827, -9.643], [-7.714, 9.913, -9.693], [-1.987, 5.811, -8.408], [1.895, 2.012, -8.29], [-5.809, 5.895, -8.274], [-5.75, 9.857, -8.276], [-5.881, 13.768, -8.276], [1.863, 5.883, -8.249], [-5.858, 11.81, -6.936], [-9.824, 11.819, -6.955], [-1.961, 7.807, -7.0], [-5.869, 7.871, -6.951], [1.93, 3.936, -6.922], [-1.985, 3.927, -6.954], [-7.861, 7.862, -5.61], [-7.861, 11.792, -5.61], [-3.93, 3.931, -5.61], [-3.93, 7.862, -5.61], [0.0, 0.0, -5.61], [0.0, 3.931, -5.61], [-7.861, 9.827, -4.171], [-7.861, 13.758, -4.171], [-3.93, 5.896, -4.171], [-3.93, 9.827, -4.171], [0.0, 1.965, -4.171], [0.0, 5.896, -4.171], [-5.896, 13.758, -2.731], [-9.826, 13.758, -2.731], [-1.965, 9.827, -2.731], [-5.896, 9.827, -2.731], [1.965, 5.896, -2.731], [-1.965, 5.896, -2.731], [-5.896, 11.792, -1.39], [-9.826, 11.792, -1.39], [-1.965, 7.862, -1.39], [-5.896, 7.862, -1.39], [1.965, 3.931, -1.39], [-1.965, 3.931, -1.39], [-7.861, 7.862, -0.048], [-7.861, 11.792, -0.048], [-3.93, 3.931, -0.048], [-3.93, 7.862, -0.048], [0.0, 0.0, -0.048], [0.0, 3.931, -0.048], [-7.861, 9.827, 1.39], [-7.861, 13.758, 1.39], [-3.93, 5.896, 1.39], [-3.93, 9.827, 1.39], [0.0, 1.965, 1.39], [0.0, 5.896, 1.39], [-5.896, 13.758, 2.83], [-9.826, 13.758, 2.83], [-1.965, 9.827, 2.83], [-5.896, 9.827, 2.83], [1.965, 5.896, 2.83], [-1.965, 5.896, 2.83], [-5.896, 11.792, 4.172], [-9.826, 11.792, 4.172], [-1.965, 7.862, 4.172], [-5.896, 7.862, 4.172], [1.965, 3.931, 4.172], [-1.965, 3.931, 4.172], [-7.861, 7.862, 5.513], [-7.861, 11.792, 5.513], [-3.93, 3.931, 5.513], [-3.93, 7.862, 5.513], [0.0, 0.0, 5.513], [0.0, 3.931, 5.513], [-7.852, 9.82, 6.966], [-7.817, 13.757, 6.952], [-3.918, 5.903, 6.899], [-3.957, 9.83, 6.991], [0.038, 1.958, 6.974], [0.024, 5.887, 6.913], [-1.958, 5.864, 8.302], [-5.843, 5.917, 8.347], [-5.872, 13.744, 8.419], [2.047, 2.015, 8.406], [1.961, 5.873, 8.373], [-5.944, 9.784, 8.477], [-1.858, 7.838, 9.548], [-9.796, 11.802, 9.716], [-1.953, 3.936, 9.671], [1.918, 3.954, 9.806], [-5.919, 7.788, 9.867], [-5.844, 11.778, 9.844], [-3.795, 8.448, 10.71], [-0.006, 0.714, 10.896], [0.051, 7.386, 10.95], [-7.864, 11.631, 11.118], [-3.948, 10.903, 11.103], [-0.129, 3.563, 11.168], [-4.969, 5.363, 12.852], [-2.992, 7.329, 12.904], [-8.954, 13.232, 12.962], [-10.953, 11.124, 12.933], [-7.598, 9.875, 13.346], [-6.319, 12.519, 13.412], [-5.635, 7.933, 13.404], [0.244, 1.987, 13.44], [-0.415, 6.676, 13.517], [1.539, 4.688, 13.555], [-1.639, 3.998, 13.559], [-4.265, 10.626, 13.548], [-3.249, 5.575, 15.109], [-2.725, 9.023, 15.139], [-9.137, 11.46, 15.126], [-8.67, 14.926, 15.192], [-5.941, 10.258, 15.658], [-7.898, 8.283, 15.741], [-2.014, 2.402, 15.794], [-0.034, 4.343, 15.794], [-6.737, 12.972, 16.071], [-5.151, 7.512, 16.076], [0.716, 1.598, 16.128], [-0.823, 7.097, 16.139], [2.107, 4.176, 17.536], [-3.794, 10.076, 17.495], [-8.067, 10.448, 17.486], [-2.202, 4.558, 17.51], [-10.848, 11.222, 17.863], [-4.956, 5.34, 17.881], [-8.883, 13.188, 17.885], [-3.005, 7.316, 17.889], [-5.656, 11.928, 18.464], [0.231, 6.05, 18.514], [-0.332, 2.677, 18.509], [-6.203, 8.574, 18.478], [-10.544, 12.874, 20.109], [-4.651, 7.005, 20.118], [-7.214, 13.484, 20.111], [-1.347, 7.622, 20.119], [-8.482, 10.82, 20.119], [-2.61, 4.959, 20.116], [2.529, 3.742, 20.121], [-3.393, 9.673, 20.119], [-0.319, 2.666, 21.745], [-6.201, 8.553, 21.778], [0.23, 6.05, 21.757], [-5.648, 11.927, 21.758], [-10.838, 11.208, 22.324], [-4.96, 5.353, 22.337], [-8.879, 13.182, 22.32], [-2.999, 7.317, 22.342], [2.127, 4.154, 22.715], [-3.764, 10.053, 22.756], [-2.202, 4.552, 22.718], [-8.086, 10.446, 22.763], [-0.837, 7.128, 24.109], [-6.721, 13.004, 24.123], [0.747, 1.575, 24.088], [-5.126, 7.484, 24.16], [-2.005, 2.387, 24.476], [-7.877, 8.27, 24.534], [-0.044, 4.353, 24.469], [-5.915, 10.242, 24.542], [-8.652, 14.868, 25.071], [-2.685, 8.975, 25.192], [-3.247, 5.614, 25.086], [-9.157, 11.512, 25.194]]}}], "notes_on_the_results": {"notes": ["in cell 1 the two interfaces together are rich in the semiconductor's anions, as the search could choose among a face's endings and add atoms; a real contact with fewer to draw on could have another barrier", "in its cell the two crystals have mixed, so the interface isn't abrupt: the barrier there is that of the mixed layer found, and not of the contact's own crystal and face, and the interface energy includes the heat of that reaction, as far as this thin cell and short search let it go", "the search could add or remove atoms at the chemical potentials given, as if from a reservoir, and the interface energy includes what that gained; had the two crystals been their only source, with pure elements left over or the alloy's proportions shifted, the same cells would give 1.20 J/m², or less if those elements reacted in turn", "along (001) this ordered alloy is a stack of pure planes, and the search tried only three of each face's four endings, so which parent compound's layer meets the contact, and a surplus of up to a plane, may come from that limit or from only a slight preference"]}, "run_times": ["structure search with the learned potential PET-MAD (193 atoms): 1,123 s on 16 vCPUs (AMD EPYC).", "r²SCAN relaxation in our DFT code (193 atoms): 749 s on 16 vCPUs (AMD EPYC).", "r²SCAN single point in our DFT code (193 atoms): 1,223 s on 60 vCPUs (Intel Xeon)."]}